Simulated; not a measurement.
{"material": "amorphous SiO₂/largely crystalline HfO₂ with an oxide layer of 75% Ag and 25% Sr", "family": "dipole layers between amorphous silica and largely crystalline hafnia", "design": {"dopant": "Ag", "codopant": "Sr", "share": 25}, "added_cations_1e14_per_cm2": {"Ag": 5.44, "Sr": 1.81}, "method": "Learned potentials made this structure. NEP89 quenched the two films, and PET-MAD relaxed them, and then, with every mass set to 25 u, melted the middle of the stack at 5000 K, held it at 3200 K for 4.5 ps, cooled it to 1400 K in 9 ps and then to 100 K, and relaxed it. r²SCAN at 500 eV (PAW, Γ point, dipole correction) then relaxed it for up to 12 steps, towards 0.12 eV/Å. Atoms tagged 0 stayed where the potentials put them, and those tagged 2 moved as one body. The undoped stacks' and crystalline oxides' values were calculated beforehand in the DFT code, with the same PAW files. A threshold shift is the vacuum step of a blank, which is the same stack with a layer of HfO₂, less this stack's.", "check_against_measurements": "This method missed its check: for six elements, differences between mean shifts were 0.32 V off, where 0.25 was allowed and predicting no change gives 0.44. That supports a large change's direction, and not its size. The other quantities are unchecked. No measured shift was compared for Ag. Measured with Sr alone, in other stacks: the most negative of five caps of unknown dose (Kirsch et al., Applied Physics Letters, 2008), whose shifts were 0.25 to 0.6 V in size (Sivasubramani et al., VLSI Symposium 2007).", "limits": "There is no silicon channel, gate metal or fixed charge, and the layer was put at the interface by hand. The potentials have no explicit long-range electrostatics. PET-MAD's energies favour large dipoles more than r²SCAN's do, so it probably exaggerates differences between layers. The slab's free faces can set its gap. The melt's height is fixed by an assumed volume for each oxide, which the added thickness mostly repeats.", "note": "This is one small glass. Its step scatters from glass to glass by 0.6 to 1.2 V, depending on the layer, so only the mean of many is a prediction. A state's shares are as the DFT code divides it among the atoms, and another division would give other shares.", "zero_of_the_shifts": "The blank only adds HfO₂ to HfO₂, which should shift nothing, yet its vacuum step lies 0.26 ± 0.05 V from that of the stack with no layer, for an unknown cause. So the zero of these shifts is unsure by about that much, and those from the blank were mostly more negative than the measured ones.", "threshold_shift_of_all_cells_V": {"mean": -1.051, "standard_error": 0.075, "cells": 123, "mean_from_the_stack_with_no_layer": -0.787}, "r2SCAN": {"vacuum_step_hafnia_less_silica_eV": -0.712, "slab_gap_eV": 2.543, "highest_filled_state_shares": {"O": 0.47, "Si": 0.01, "Hf": 0.02, "Sr": 0.0, "Ag": 0.5}, "lowest_empty_state_shares": {"O": 0.45, "Si": 0.03, "Hf": 0.05, "Sr": 0.01, "Ag": 0.46}, "threshold_shift_V": -0.965, "largest_force_left_eV_per_angstrom": 0.739, "dopants": {"Ag": {"effective_coordination_number": 2.42, "oxygen_bond_angstrom": 2.235, "share_of_its_oxygens_on_Si": 0.5, "share_of_its_oxygens_on_Hf": 0.58}, "Sr": {"effective_coordination_number": 4.09, "oxygen_bond_angstrom": 2.45, "share_of_its_oxygens_on_Si": 0.9, "share_of_its_oxygens_on_Hf": 0.1}}, "Si_O_Si_bridges": 44, "oxygens_on_one_Si": 8, "O_O_bonds": 0}, "structure_from_the_learned_potentials": {"cell_angstrom": [10.5, 10.5, 29.0], "elements": "O O O O Si O O Si Si Si O O Si O O O O Si Si O O O O O Si Si O Si O O O O O Si Si Si O Si Si Si Si O O O O O O Si O O O O O O O O O O Si Si Si O O Si O O Si O O O Si O O O Hf O O Hf O O O Hf O O Hf O Hf Hf O O O O Hf Hf Hf O O O Hf Hf O O O O O O O Hf Hf Hf Hf O O Hf Hf O O O O Hf O O Hf Hf O Hf O Hf O O O Hf O O O O O O Hf O O O O O O Sr Ag Ag Ag O Ag O Ag Ag Sr O O", "tags": "0100101111100111011011101001101010000000011100100110101000010000011011102121121212222122211211122112222222111111122211111211211212121212222212111111111111111", "positions_angstrom": [[6.782, 2.084, 7.627], [8.453, 8.69, 10.897], [2.41, 1.189, 8.425], [6.141, 0.869, 5.388], [9.727, 6.119, 13.802], [6.708, 7.78, 6.656], [5.358, 7.318, 12.447], [10.438, 0.926, 11.67], [10.122, 4.963, 9.905], [6.782, 0.105, 13.856], [2.905, 4.108, 12.492], [4.824, 8.987, 5.508], [7.979, 6.825, 7.074], [4.873, 2.282, 12.109], [4.652, 6.167, 10.01], [1.04, 4.662, 10.7], [10.348, 5.186, 8.309], [2.452, 0.429, 9.855], [8.437, 7.302, 10.023], [9.706, 1.882, 8.03], [10.087, 1.996, 12.756], [7.979, 9.547, 13.438], [9.754, 6.487, 10.437], [5.014, 4.557, 7.824], [5.178, 0.879, 11.351], [10.426, 5.354, 6.694], [1.465, 5.712, 6.242], [1.633, 5.16, 12.111], [2.098, 9.368, 9.509], [2.702, 5.34, 8.52], [9.005, 3.932, 10.273], [10.083, 3.88, 6.137], [9.62, 7.509, 12.953], [9.359, 0.531, 8.864], [7.016, 2.098, 6.014], [4.957, 0.007, 6.116], [5.346, 5.989, 5.566], [6.513, 0.741, 8.484], [1.21, 9.049, 8.148], [5.143, 7.518, 6.176], [9.977, 2.309, 6.483], [7.116, 6.496, 10.531], [10.385, 9.863, 12.27], [0.452, 5.166, 13.262], [9.336, 6.486, 6.198], [7.905, 10.429, 8.503], [3.812, 0.241, 10.736], [2.366, 6.455, 7.393], [0.948, 1.643, 6.148], [5.72, 10.461, 12.566], [6.136, 1.08, 10.051], [7.331, 5.355, 7.263], [2.314, 6.601, 12.156], [8.602, 1.874, 5.674], [3.986, 3.617, 10.107], [1.222, 7.476, 7.938], [6.362, 3.542, 5.614], [3.753, 7.246, 7.039], [2.174, 0.802, 6.828], [5.685, 6.292, 11.277], [5.979, 4.816, 6.544], [10.334, 9.829, 8.423], [5.356, 10.391, 7.713], [4.13, 4.898, 9.141], [1.809, 9.721, 6.8], [1.439, 0.993, 10.982], [4.27, 3.727, 11.707], [3.577, 0.885, 6.008], [9.387, 0.912, 10.426], [5.562, 4.73, 11.93], [9.043, 8.899, 12.402], [8.545, 7.534, 8.394], [7.705, 5.571, 21.786], [7.745, 6.543, 18.136], [2.453, 6.69, 22.083], [2.365, 6.843, 19.921], [2.515, 2.046, 19.828], [9.455, 1.438, 22.084], [9.402, 1.524, 19.931], [7.702, 8.097, 21.594], [5.826, 5.534, 16.219], [4.203, 4.106, 23.183], [4.195, 2.85, 21.6], [5.953, 8.062, 23.546], [2.452, 1.441, 22.084], [0.562, 6.889, 17.997], [5.955, 6.688, 22.078], [4.202, 9.355, 23.18], [2.456, 5.256, 23.612], [0.217, 1.645, 17.755], [9.488, 9.404, 19.782], [0.7, 8.096, 21.596], [7.813, 8.084, 19.446], [0.891, 7.885, 16.089], [4.414, 2.7, 19.328], [5.956, 5.254, 23.606], [0.701, 2.847, 21.601], [2.0, 8.828, 14.75], [6.159, 0.243, 17.33], [5.954, 1.439, 22.082], [9.454, 2.811, 23.554], [2.451, 8.063, 23.552], [5.953, 0.003, 23.609], [2.454, 0.005, 23.61], [4.203, 0.324, 21.79], [7.703, 2.847, 21.598], [8.347, 3.991, 17.679], [9.54, 5.407, 18.468], [7.748, 2.873, 19.374], [0.624, 2.704, 19.371], [4.021, 8.401, 19.523], [6.131, 4.134, 19.347], [7.743, 1.433, 17.799], [0.703, 9.352, 23.181], [7.704, 9.351, 23.179], [9.454, 0.001, 23.611], [5.955, 7.179, 19.907], [7.698, 9.41, 17.914], [5.131, 9.703, 18.602], [9.401, 0.214, 18.228], [9.457, 6.872, 19.973], [7.704, 0.322, 21.792], [2.443, 5.805, 18.108], [5.782, 5.77, 18.186], [9.452, 8.06, 23.549], [0.688, 8.34, 19.465], [10.029, 6.695, 15.302], [7.705, 4.105, 23.179], [4.87, 1.81, 17.521], [9.452, 5.254, 23.608], [3.864, 4.441, 18.395], [0.704, 4.103, 23.185], [4.174, 7.058, 18.038], [5.952, 2.814, 23.55], [0.185, 9.295, 17.42], [0.704, 0.32, 21.791], [0.705, 5.569, 21.792], [2.452, 2.814, 23.556], [9.455, 6.688, 22.079], [4.195, 8.099, 21.596], [9.432, 4.066, 19.903], [4.202, 5.573, 21.791], [6.046, 1.65, 19.978], [8.366, 5.251, 13.749], [0.944, 4.391, 18.311], [7.989, 3.326, 12.22], [5.4, 3.422, 16.161], [9.424, 2.001, 14.966], [3.2, 6.318, 14.264], [2.328, 9.408, 19.404], [5.87, 6.53, 14.365], [6.041, 10.139, 15.292], [8.126, 4.415, 15.674], [4.084, 9.093, 15.134], [2.314, 8.854, 12.319], [7.314, 1.596, 14.019], [2.299, 6.436, 16.239]]}, "structure_after_r2SCAN": {"cell_angstrom": [10.5, 10.5, 29.0], "elements": "O O O O Si O O Si Si Si O O Si O O O O Si Si O O O O O Si Si O Si O O O O O Si Si Si O Si Si Si Si O O O O O O Si O O O O O O O O O O Si Si Si O O Si O O Si O O O Si O O O Hf O O Hf O O O Hf O O Hf O Hf Hf O O O O Hf Hf Hf O O O Hf Hf O O O O O O O Hf Hf Hf Hf O O Hf Hf O O O O Hf O O Hf Hf O Hf O Hf O O O Hf O O O O O O Hf O O O O O O Sr Ag Ag Ag O Ag O Ag Ag Sr O O", "tags": "0100101111100111011011101001101010000000011100100110101000010000011011102121121212222122211211122112222222111111122211111211211212121212222212111111111111111", "positions_angstrom": [[6.782, 2.084, 7.627], [8.692, 8.606, 10.846], [2.41, 1.189, 8.425], [6.141, 0.869, 5.388], [9.864, 6.024, 13.566], [6.708, 7.78, 6.656], [5.285, 7.31, 12.308], [10.553, 0.933, 11.638], [10.091, 4.794, 9.856], [6.891, -0.064, 13.681], [2.922, 3.893, 12.444], [4.824, 8.987, 5.508], [7.979, 6.825, 7.074], [4.943, 2.202, 12.078], [4.747, 6.167, 9.917], [0.968, 4.318, 10.619], [10.348, 5.186, 8.309], [2.48, 0.443, 9.842], [8.527, 7.22, 10.014], [9.706, 1.882, 8.03], [10.194, 2.01, 12.732], [8.156, 9.466, 13.287], [9.77, 6.308, 10.461], [5.014, 4.557, 7.824], [5.224, 0.798, 11.32], [10.426, 5.354, 6.694], [1.465, 5.712, 6.242], [1.711, 4.948, 11.916], [2.104, 9.378, 9.503], [2.702, 5.34, 8.52], [8.886, 3.814, 10.056], [10.083, 3.88, 6.137], [9.971, 7.552, 12.96], [9.359, 0.531, 8.864], [7.016, 2.098, 6.014], [4.957, 0.007, 6.116], [5.346, 5.989, 5.566], [6.513, 0.741, 8.484], [1.21, 9.049, 8.148], [5.143, 7.518, 6.176], [9.977, 2.309, 6.483], [7.177, 6.499, 10.555], [10.591, 9.881, 12.2], [0.602, 5.088, 13.103], [9.336, 6.486, 6.198], [7.905, 10.429, 8.503], [3.858, 0.196, 10.676], [2.366, 6.455, 7.393], [0.948, 1.643, 6.148], [5.775, 10.271, 12.428], [6.17, 1.09, 10.04], [7.331, 5.355, 7.263], [2.46, 6.312, 11.676], [8.602, 1.874, 5.674], [4.02, 3.592, 10.074], [1.222, 7.476, 7.938], [6.362, 3.542, 5.614], [3.753, 7.246, 7.039], [2.174, 0.802, 6.828], [5.726, 6.243, 11.21], [5.979, 4.816, 6.544], [10.334, 9.829, 8.423], [5.356, 10.391, 7.713], [4.13, 4.898, 9.141], [1.809, 9.721, 6.8], [1.514, 1.118, 10.922], [4.312, 3.639, 11.674], [3.577, 0.885, 6.008], [9.434, 0.908, 10.438], [5.566, 4.696, 11.884], [9.309, 8.875, 12.321], [8.545, 7.534, 8.394], [8.2, 5.1, 21.06], [8.152, 6.194, 17.403], [2.948, 6.219, 21.356], [2.916, 6.387, 19.214], [2.948, 1.655, 19.116], [9.95, 0.967, 21.358], [9.955, 1.138, 19.205], [8.198, 7.626, 20.868], [6.174, 4.856, 15.576], [4.698, 3.635, 22.456], [4.69, 2.378, 20.873], [6.448, 7.591, 22.819], [2.948, 0.97, 21.358], [1.102, 6.557, 17.376], [6.45, 6.217, 21.351], [4.697, 8.884, 22.454], [2.951, 4.785, 22.886], [0.658, 1.36, 16.974], [9.954, 9.013, 19.087], [1.195, 7.625, 20.87], [8.16, 7.746, 18.69], [1.237, 7.528, 15.492], [4.85, 2.316, 18.647], [6.451, 4.783, 22.88], [1.196, 2.376, 20.875], [2.337, 8.558, 14.241], [6.642, -0.056, 17.157], [6.449, 0.968, 21.356], [9.949, 2.34, 22.828], [2.946, 7.592, 22.826], [6.448, -0.468, 22.883], [2.949, -0.466, 22.884], [4.698, -0.147, 21.064], [8.198, 2.375, 20.872], [8.808, 3.632, 17.054], [10.009, 5.094, 17.741], [8.279, 2.516, 18.696], [1.1, 2.382, 18.657], [4.576, 7.86, 18.844], [6.588, 3.643, 18.688], [8.253, 1.093, 17.164], [1.198, 8.881, 22.455], [8.199, 8.88, 22.453], [9.949, -0.47, 22.885], [6.41, 6.54, 19.248], [8.332, 9.049, 17.09], [6.214, 8.978, 18.473], [9.903, -0.184, 17.534], [9.888, 6.492, 19.24], [8.199, -0.149, 21.066], [2.936, 5.414, 17.366], [6.247, 5.246, 17.483], [9.948, 7.589, 22.822], [1.205, 7.992, 18.805], [10.136, 6.34, 15.154], [8.2, 3.634, 22.453], [5.135, 1.284, 16.954], [9.947, 4.783, 22.882], [4.321, 4.032, 17.721], [1.199, 3.632, 22.459], [4.694, 6.646, 17.249], [6.447, 2.343, 22.824], [0.782, 8.98, 16.823], [1.199, -0.151, 21.065], [1.2, 5.098, 21.066], [2.947, 2.342, 22.83], [9.95, 6.216, 21.353], [4.69, 7.628, 20.87], [9.957, 3.722, 19.202], [4.697, 5.102, 21.065], [6.535, 1.124, 19.168], [8.46, 5.302, 13.265], [1.412, 4.043, 17.565], [8.0, 3.173, 12.029], [6.047, 2.659, 15.166], [10.609, 1.879, 14.815], [4.004, 6.247, 13.871], [2.945, 8.952, 18.662], [6.665, 6.651, 14.246], [6.274, 9.874, 15.103], [8.486, 3.996, 15.026], [4.273, 9.066, 14.917], [2.826, 8.51, 11.914], [7.278, 1.473, 13.748], [2.64, 6.045, 15.504]]}, "run_times": ["melt and quench of 2 cells with the learned potential PET-MAD, 64 runs (157 atoms): 2,708 to 5,599 s each on 4 vCPUs (AMD EPYC, Intel Xeon).", "r²SCAN relaxation, 125 runs (157 atoms): 108 to 845 s each on 16 vCPUs (AMD EPYC, Intel Xeon).", "HSE06 single point, 4 runs (157 atoms): 424 to 968 s each on 16 vCPUs (AMD EPYC, Intel Xeon)."]}